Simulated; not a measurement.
{"formula": "Y2Au2Al3", "space_group": "C2/m", "property": "plasma frequency and Fermi velocity", "method": {"name": "r²SCAN", "program": "The DFT code and BoltzTraP2 26.3.1", "known_error": "In our tests on 28 metals, its plasma frequencies missed the measured ones by 13% in the median and were mostly too high, most of all in the magnets Fe and FeSn, at 1.7 and 2.6 times the measured."}, "notes": ["BoltzTraP2 interpolated the bands from 1102 irreducible k-points. The sums over the Fermi surface are at 300 K, without spin–orbit coupling. The plasma frequency is Drude's, unscreened. All electrons are taken to have one mean free path λ, which isn't calculated. Correlations that make electrons heavier are left out."], "values": {"plasma_frequency_eV": 3.51, "rms_fermi_velocity_1e5_m_per_s": 5.68, "resistivity_times_mean_free_path_1e-16_ohm_m2": 23.7, "lowest_plasma_frequency_eV": 2.78, "highest_plasma_frequency_eV": 3.98, "resistivity_times_mean_free_path_along_best_axis_1e-16_ohm_m2": 18.3, "resistivity_times_mean_free_path_along_worst_axis_1e-16_ohm_m2": 35.6}, "structure": {"cell": {"a": 10.528, "b": 4.316, "c": 6.824, "beta": 114.91}, "sites": [["Y", "4i", 0.3524, 0, 0.219], ["Au", "4i", 0.3512, 0, 0.7615], ["Al", "2a", 0, 0, 0], ["Al", "4i", 0.1055, 0, 0.4312]], "relaxed_in": "r²SCAN", "starting_structure": "a calculated one from the Alexandria database"}, "ground_state": {"method": "r²SCAN", "program": "dft", "energy_above_hull_meV_per_atom": 45, "magnetic_order": "none"}, "notes_on_the_results": {"notes": ["The plasma frequency is 3.98 eV along a, 3.64 along b and 2.78 normal to the ab plane, with a root mean square of 3.51. On their own k-mesh, these sums have 0.29 states per eV and atom at the Fermi level.", "The resistivity times λ is 18.3 × 10⁻¹⁶ Ω m² along a, 22.8 along b and 35.6 normal to the ab plane, with a harmonic mean of 23.7."]}, "run_times": {"this_property": ["r²SCAN single point with band energies, 5 runs (7 atoms, 300 k-points): from 7 s (bands at 144 k-points) to 15 s (bands at 1,102 k-points) on 16 vCPUs (AMD EPYC), summing to 50 s.", "BoltzTraP2, band interpolation and Boltzmann transport, 3 runs (7 atoms, 6 bands): from 5 s (144 irreducible k-points) to 9 s (1,102 irreducible k-points) on 4 vCPUs (AMD EPYC), summing to 19 s.", "Together these used 15 vCPU-minutes."]}}